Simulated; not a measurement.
{"formula": "Sr2MnAs2", "space_group": "Cmc2_1", "property": "magnetic ground state among collinear orders", "method": {"name": "r²SCAN+rVV10", "program": "dft", "known_error": "On insulators without a U in our tests, it told rightly whether a magnet has a net moment or is an antiferromagnet in 124 of 135, missed measured ordered moments by 0.4 μB on average, and gave an order to 9 of 22 that really have none. Its competing phases and elements may have used any of our builds. Put on one zero, their energies agreed within 0.13 meV per atom in nine of ten, but about one magnetic run in fifty ended in another state."}, "notes": ["The moments are spins alone, and a site's is that within a sphere whose radius is about 0.4 of its atom's shortest bond.", "Without a U, the gap in r²SCAN+rVV10 of a compound with moments on an open d shell can be several times too narrow."], "caution": "Some of these results are doubtful; see the notes after them.", "structure": {"cell": {"a": 4.381, "b": 16.421, "c": 7.649}, "sites": [["Sr", "4a", 0, 0.0361, 0], ["Sr", "4a", 0, 0.2063, 0.331], ["Mn", "4a", 0, 0.4076, 0.1433], ["As", "4a", 0, 0.1663, 0.7215], ["As", "4a", 0, 0.44, 0.7976]], "relaxed_in": "r²SCAN+rVV10", "starting_structure": "a calculated one from the Alexandria database"}, "values": {"magnetic_order": "antiferromagnetic", "kind_of_order_is_decided_in_this_method": true, "net_moment_μB_per_formula_unit": 0.0, "site_moments_μB": {"Mn": [4.14, -4.14]}, "list_of_orders": [{"order": "the ground state's order (spins opposed in all of the Mn–Mn pairs at 4.40 Å, all at 4.89 Å and half at 6.81 Å)", "energy_meV_per_magnetic_atom": -72}, {"order": "spins opposed in all of the Mn–Mn pairs at 4.40 Å, half at 4.89 Å and half at 6.81 Å", "energy_meV_per_magnetic_atom": -63}, {"order": "spins opposed in all of the Mn–Mn pairs at 4.40 Å, none at 4.89 Å and half at 6.81 Å", "energy_meV_per_magnetic_atom": -56}, {"order": "spins opposed in none of the Mn–Mn pairs at 4.40 Å, all at 4.89 Å and all at 6.81 Å", "energy_meV_per_magnetic_atom": -37}, {"order": "parallel spins", "energy_meV_per_magnetic_atom": 0}]}, "ground_state": {"method": "r²SCAN+rVV10", "program": "dft", "energy_above_hull_meV_per_atom": 30}, "notes_on_the_results": {"notes": ["By their coarse meshes of k-points, the list's energies can be several meV off.", "The crystal lies 30 meV per atom above another structure of this formula, one from Alexandria in space group Ibam.", "Spins are opposed in all of the Mn–Mn pairs at 4.38 Å and in all at 4.88 Å. The spins form alternating (112) layers, 2.8 Å apart.", "This is the lowest state found from eight collinear starts. The list's distances and energies, per Mn, are from rougher runs with fewer k-points, on the structure relaxed from parallel spins. With the two compared states relaxed and with the full k-points, this state lies 75 meV per Mn below parallel spins. The list leaves out further states, from −36 up."]}}